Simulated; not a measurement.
{"formula": "La5FePb3", "space_group": "P6_3/mcm", "property": "magnetocrystalline anisotropy and orbital moments", "method": {"name": "r²SCAN with spin–orbit coupling, in the projected form, by second variation, summed by tetrahedra, without the spins' canting", "program": "dft", "known_error": "On 20 ferromagnetic metals in our tests, given their measured structures and orders, it had the measured easy direction for 16 and the anisotropy constant within a factor of two for 10, but another order can reverse its sign. r²SCAN has no unique form for spins that can tilt. On 60 random magnets with small cells, in the DFT code but with smearing, older PAW data and coarser k-meshes, the spin–orbit part in its multicollinear form, which we trust less, differed from the projected form's by a median of 21%, and had the other sign for 6."}, "notes": ["With so heavy an element, second variation can be a third off a self-consistent result.", "The anisotropy is for 0 K, and includes the dipolar energy. We haven't tested the orbital moments against measurements.", "An element's sites are numbered as they come in the structure.", "The remaining notes are on the crystal's structure and ground state.", "r²SCAN puts the magnetic metals Cr, Fe and Co too low in energy beside many of their compounds, so one that has been made can seem unstable, most of all where that element is among its competing phases.", "r²SCAN can give a metal moments that are too large, or that the real one lacks, and can choose the wrong order."], "values": {"anisotropy_constant_MJ_per_m3": 0.045, "anisotropy_energy_meV_per_magnetic_atom": 0.082, "easy_axis": "c", "direction_is_clear_of_the_k_point_error": false, "orbital_moments_μB": {"spins along c": {"La1": 0.002, "La2": -0.018, "Fe": 0.063, "Pb": 0.008}, "spins along a": {"La1": 0.015, "La2": -0.014, "Fe": 0.059, "Pb": 0.004}}}, "structure": {"cell": {"a": 9.7, "c": 7.178}, "sites": [["La", "4d", "1/3", "2/3", 0], ["La", "6g", 0.2483, 0, 0.25], ["Fe", "2b", 0, 0, 0], ["Pb", "6g", 0.6087, 0, 0.25]], "relaxed_in": "r²SCAN", "starting_structure": "a calculated one from the Materials Project"}, "ground_state": {"method": "r²SCAN", "program": "dft", "energy_above_hull_meV_per_atom": 142, "magnetic_order": "ferromagnetic"}, "notes_on_the_results": {"notes": ["Spin–orbit coupling is added to the collinear state by second variation. In r²SCAN the spin moments within atomic spheres are La1 −0.10, La2 −0.17, Fe 2.50, Pb 0.09 μB.", "The easy axis comes out as c. Spins at right angles to it, along a, cost 0.082 meV per magnetic atom more, so K = 0.045 MJ/m³, to within about 0.109 from the k-points and how they are summed. K is too near its error, so which direction is easier isn't settled.", "In meV per magnetic atom, the energy along a less that along c is made of +0.47 from spin–orbit coupling in second variation with smearing, −0.40 from removing the smearing and +0.01 from the dipolar fields between the atoms (without a sample's shape). Half the change in each element's spin–orbit energy is La −0.62, Fe +0.13, Pb +0.87. That splits what two elements cause together equally between them, and would add up to the first part if second order were exact. The shares leave out what removing the smearing adds, so they are at best a rough guide to which element causes the anisotropy.", "Orbital moments are means over a site's atoms, projected on orthogonalised (Löwdin) atomic orbitals, in second variation, and positive where parallel to the atom's spin.", "The dipolar part is summed over the spin density of the run without spin–orbit coupling. It leaves out each atom's field on itself, taking an atom to be all the points that lie nearest to it. With touching spheres as the atoms, it would be +0.005 meV per magnetic atom, in place of +0.010.", "In its projected form, r²SCAN sees the spin density only along the direction that is being tested, so a tilt of the spins away from that direction has no exchange field. Symmetry lets the spins cant when they lie along some of these directions. The projected form leaves out the energy of that canting, which can exceed the whole anisotropy, and reverse its sign.", "The finest k-mesh has 2,592 points. The directions' energies are summed on it by tetrahedra, which have no smearing but converge more slowly with the k-mesh. The density, the spin and orbital moments and the elements' shares have a Gaussian smearing of 0.1 eV. The PAW data and the cutoff, of 561 eV, are the defaults of the DFT code."]}, "run_times": {"this_property": ["r²SCAN single point (18 atoms, 96 k-points, spin-polarised): 2.0 min on 8 vCPUs (Intel Xeon).", "NumPy and SciPy, dipolar sum over the spin density: 25 s on 8 vCPUs (Intel Xeon).", "r²SCAN single point with force-theorem magnetic anisotropy, continued from the converged state, 2 runs (18 atoms, 96 k-points, spin-polarised): 6.3 min (768-point k-mesh for the non-self-consistent bands) and 11 min (2,592-point k-mesh for the non-self-consistent bands) on 8 vCPUs (Intel Xeon).", "Together these used 2.6 vCPU-hours."]}}